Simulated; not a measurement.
{"formula": "CaSiO3", "space_group": "P2_1/c", "property": "orbital make-up of the electronic states", "method": {"name": "r²SCAN, with Löwdin's projections of the states", "program": "our DFT code", "known_error": "In our tests on 61 crystals, our DFT code and VASP agreed within 0.05 eV on a centre and 1 point on a share nine times in ten, but another choice of orbitals often changes a share by 10 to 60% of itself, and typically moves a centre by 0.1 eV, or by 0.3 for an early metal's d and 0.7 for a metal's p."}, "notes": ["Our DFT code projects the states on free atoms' orbitals, made orthogonal by Löwdin's method, and our own script averages over energy, so counts and shares are approximate.", "A shell's centre is the mean energy of the middle 80% of its filled states, over all its element's atoms, and its marks are the means around their 10% and 90% points. Its count includes its share of the bonds, so a formally empty shell has one too.", "What a shell has below the lowest energy that is counted, as in the 2s bands of N, O and F, is left out, so its count can be short.", "Energies are from the valence-band top, and states are counted down to −12 eV. A shell may have gaps between its marks, so its centre is a mean and needn't be a level. Weight in a distant band can pull a mark far out, and the centre too.", "The shares of the highest filled and the lowest empty state are means over any states that are degenerate with them. Those within 0.3 eV can differ, since a flatter band nearby can outweigh that state.", "The empty d shell of Ca is projected on for the shares, and not for the counts.", "The d shell of Ca is wide enough to take in part of the neighbours' states, so its weight in the filled states can be too high.", "The remaining notes are on the crystal's structure and ground state.", "A crystal with this formula and space group has been made, but this one began from another, predicted structure, and needn't have the same arrangement of atoms.", "The gap in r²SCAN is typically 20 to 30% too narrow, by our tests."], "caution": "Some of these results are doubtful; see the notes after them.", "values": {"filled_shells": {"Si 3p": {"electrons_per_atom": 0.9, "centre_eV": -4.13, "lower_mark_eV": -6.9, "upper_mark_eV": -1.5}, "O 2p": {"electrons_per_atom": 5.2, "centre_eV": -2.27, "lower_mark_eV": -5.5, "upper_mark_eV": -0.5}}, "shares_within_0.3_eV_of_the_valence_band_top_percent": {"O 2p": 95, "Ca 3d": 2, "Si 3p": 1, "the rest": 2}, "shares_within_0.3_eV_of_the_conduction_band_bottom_percent": {"Ca 3d": 4, "O 2p": 3, "Si 3p": 2, "the rest": 90}, "shares_of_the_highest_filled_state_percent": {"O 2p": 95, "Ca 3d": 2, "Si 3p": 1, "the rest": 2}, "shares_of_the_lowest_empty_state_percent": {"Ca 3d": 4, "Si 3p": 2, "O 2p": 2, "the rest": 93}}, "structure": {"cell": {"a": 7.144, "b": 5.92, "c": 12.83, "beta": 115.28}, "sites": [["Ca", "4e", 0.2153, 0.1063, 0.1257], ["Ca", "4e", 0.2573, 0.5756, 0.35], ["Si", "4e", 0.1501, 0.0896, 0.4071], ["Si", "4e", 0.4451, 0.6539, 0.1241], ["O", "4e", 0.0095, 0.6263, 0.8502], ["O", "4e", 0.0448, 0.1694, 0.9044], ["O", "4e", 0.3028, 0.1096, 0.3382], ["O", "4e", 0.3142, 0.0607, 0.5448], ["O", "4e", 0.3888, 0.6207, 0.5484], ["O", "4e", 0.4282, 0.6721, 0.2433]], "relaxed_in": "r²SCAN", "starting_structure": "a calculated one from the Alexandria database"}, "ground_state": {"method": "r²SCAN", "program": "our DFT code", "energy_above_hull_meV_per_atom": 30, "magnetic_order": "none"}, "notes_on_the_results": {"notes": ["The rest of the states lies in shells that aren't named, such as most elements' outer s, or in no orbital, as between the atoms. At the conduction-band bottom it is so large that the named shells are a poor description. Most metals' empty p shells aren't projected on, so their neighbours' counts and shares take in part of that weight.", "The remaining notes are on the crystal's structure and ground state.", "The crystal lies 30 meV per atom above another structure of this formula, a measured one (COD 9005777) in space group P-1."]}, "run_times": {"this_property": ["Our DFT code, r²SCAN single point with density of states, 2 runs (40 atoms, 60 k-points, 400-point k-mesh for the density of states): 80 to 89 s each on 16 vCPUs (AMD EPYC).", "Of these, the runs added for the analysis of the shells (methods run: r²SCAN) used 21 vCPU-minutes.", "Of these, the runs added for the analysis of the band edges (methods run: r²SCAN) used 24 vCPU-minutes.", "A calculation may also rest on runs that weren't added for it."]}}